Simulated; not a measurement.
{"formula": "PbNiTeO6", "space_group": "P-31c", "property": "magnetic ground state among collinear orders", "method": {"name": "r²SCAN+U (U = 2.4 eV on Ni)", "program": "dft", "known_error": "On oxides and halides with a U in our tests, it told rightly whether a magnet has a net moment or is an antiferromagnet in 158 of 184, missed measured ordered moments by 0.3 μB on average, and gave an order to 10 of 11 that really have none. Its competing phases and elements may have used any of our builds. Put on one zero, their energies agreed within 0.13 meV per atom in nine of ten, but about one magnetic run in fifty ended in another state."}, "notes": ["The moments are spins alone, and a site's is that within a sphere whose radius is about 0.4 of its atom's shortest bond.", "The values with spin–orbit coupling rest on a further run, with no atom moved and the spins started along c. All the others leave it out.", "In our tests on oxides of divalent Mn or Ni, the gap in r²SCAN with a U was mostly too narrow, by up to 1.8 eV."], "caution": "Some of these results are doubtful; see the notes after them.", "values": {"magnetic_order": "antiferromagnetic", "kind_of_order_is_decided_in_this_method": true, "net_moment_μB_per_formula_unit": 0.0, "site_moments_μB": {"Ni": [1.75, -1.75]}, "with_spin_orbit": {"sizes_of_spin_moments_μB": {"Ni": 1.75}}, "without_it_on_the_same_k_points": {"sizes_of_spin_moments_μB": {"Ni": 1.75}}, "list_of_orders": [{"order": "the ground state's order (spins opposed in all of the Ni–Ni pairs at 4.38 Å and none at 5.32 Å)", "energy_meV_per_magnetic_atom": -5.1}, {"order": "spins opposed in none of the Ni–Ni pairs at 4.38 Å and 2/3 at 5.32 Å", "energy_meV_per_magnetic_atom": -3.6}, {"order": "spins opposed in half of the Ni–Ni pairs at 4.38 Å and none at 5.32 Å", "energy_meV_per_magnetic_atom": -2.6}, {"order": "spins opposed in half of the Ni–Ni pairs at 4.38 Å and 2/3 at 5.32 Å", "energy_meV_per_magnetic_atom": -2.5}, {"order": "parallel spins", "energy_meV_per_magnetic_atom": 0}]}, "structure": {"cell": {"a": 5.32, "c": 8.768}, "sites": [["Pb", "2c", "1/3", "2/3", 0.25], ["Ni", "2b", 0, 0, 0], ["Te", "2d", "2/3", "1/3", 0.25], ["O", "12i", 0.0334, 0.3608, 0.6269]], "relaxed_in": "r²SCAN+U (U = 2.4 eV on Ni)", "starting_structure": "a calculated one from the Alexandria database"}, "ground_state": {"method": "r²SCAN+U", "program": "dft", "energy_above_hull_meV_per_atom": 86}, "notes_on_the_results": {"notes": ["By their coarse meshes of k-points, the list's energies can be several meV off.", "Spins are opposed in all of the Ni–Ni pairs at 4.38 Å and in none at 5.32 Å. The spins form alternating (001) layers, 4.4 Å apart.", "This is the lowest state found from eight collinear starts. The list's distances and energies, per Ni, are from rougher runs with fewer k-points, on the structure relaxed from parallel spins. With the full k-points, and relaxed only where that promised a gain, this state lies 5.1 meV per Ni below parallel spins. Relaxing this order promised next to no gain, so its structure is the one to which the parallel start relaxed. The list leaves out further states, from −1.5 up."]}}